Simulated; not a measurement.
{"formula": "Ta2TeSe2", "space_group": "P2_1/m", "property": "electric field gradients and quadrupole couplings", "method": {"name": "r²SCAN", "program": "dft", "known_error": "In our tests on 74 crystals, 83 quadrupole couplings of various elements lay typically 10% from the measured ones, and within 25% four times in five, though small ones can be far off."}, "notes": ["The gradients are for atoms at rest. Vzz is the tensor's principal value of largest size. A coupling is the size of eQVzz/h, for the isotope's tabulated quadrupole moment Q (Stone, IAEA, INDC(NDS)-0833, 2021). A site's number counts its element's sites in the structure's order.", "Spin–orbit coupling is left out, which can move the gradients at and beside Ta and Te. In our tests it moved some heavy elements' by next to nothing, and Bi's in Bi₂Se₃ by over half."], "caution": "Some of these results are doubtful; see the notes after them.", "structure": {"cell": {"a": 6.721, "b": 3.548, "c": 9.533, "beta": 104.99}, "sites": [["Ta", "2e", 0.1138, 0.25, 0.1256], ["Ta", "2e", 0.335, 0.25, 0.508], ["Te", "2e", 0.9813, 0.25, 0.6608], ["Se", "2e", 0.5119, 0.25, 0.2974], ["Se", "2e", 0.7291, 0.25, 0.0068]], "relaxed_in": "r²SCAN", "starting_structure": "a calculated one, made by putting other elements into a structure from the Materials Project or the Crystallography Open Database and relaxing it with the learned potential PET-OMat"}, "values": {"sites": {"Ta1": {"Vzz_1e21_V_per_m2": -11.9, "asymmetry": 0.3, "Vzz_axis": "at 14° to its shortest bond (to Se)", "isotope": "181Ta", "quadrupole_coupling_size_MHz": 910, "highest_NQR_line_MHz": 193}, "Ta2": {"Vzz_1e21_V_per_m2": 0.57, "asymmetry": 0.21, "Vzz_axis": "at 45° to its shortest bond (to Se)", "isotope": "181Ta", "quadrupole_coupling_size_MHz": 43.5, "highest_NQR_line_MHz": 9.29}, "Te": {"Vzz_1e21_V_per_m2": -3.62, "asymmetry": 0.76}, "Se1": {"Vzz_1e21_V_per_m2": 3.51, "asymmetry": 0.98}, "Se2": {"Vzz_1e21_V_per_m2": -2.26, "asymmetry": 0.96}}}, "ground_state": {"method": "r²SCAN", "program": "dft", "energy_above_hull_meV_per_atom": 13, "magnetic_order": "none"}, "notes_on_the_results": {"notes": ["At Ta2, a coarser mesh of k-points changes the gradient by 6%.", "By Löwdin's projections, Ta1's d orbitals hold 4.08 electrons, and dxy + dx²−y² − (dxz + dyz)/2 − dz² is −0.20, with z along the axis of Vzz; Ta2's d orbitals hold 4.11 electrons, and dxy + dx²−y² − (dxz + dyz)/2 − dz² is +0.11, with z along the axis of Vzz. These counts move charge from anions to cations, so they compare only between sites with like neighbours, and to about 0.03 electron. A positive imbalance makes Vzz more positive, but uneven p orbitals, which aren't counted, often outweigh it.", "At Te, Se1 and Se2, a coarser mesh of k-points may change the gradient by up to a quarter, or by 0.04 × 10²¹ V/m² where it is small.", "Where the asymmetry is near 1, Vzz's sign and axis say little."]}, "run_times": {"this_property": ["r²SCAN single point with electric field gradients, 2 runs (10 atoms): 21 s (840 k-points) and 42 s (1,820 k-points) on 16 vCPUs (AMD EPYC).", "r²SCAN single point (10 atoms, 400 k-points): 21 s on 16 vCPUs (AMD EPYC).", "Together these used 22 vCPU-minutes."]}}